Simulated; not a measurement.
{"material": "amorphous Ta₅₅Ga₂₇Pb₁₈ oxide", "family": "optical oxide films and glasses", "design": {"base": "Ta", "second": "Pb", "second_percent": 18, "third": "Ga", "third_percent": 27, "fourth": null, "fourth_percent": 0}, "nominal_atomic_percent": {"Ga": 9.12, "O": 66.22, "Pb": 6.08, "Ta": 18.58}, "method": "The learned potential PET-MAD-S 1.6 cooled 6 melts of about 101 atoms (starting temperature 4000 to 4500 K) at 88 to 98 K/ps, with its pressure corrected to DFT's, to 45% of their starting temperature, and then to 300 K in a few ps. r²SCAN+rVV10 then relaxed each glass's atoms and volume at 0 K. Springs kept the hot anions from pairing. So fast a quench leaves more disorder than a real glass has, and the composition may really crystallise or unmix. VASP then calculated the cells in r²SCAN+rVV10 at one k-point, without spin. A cell counts as relaxed if no force is over 0.15 eV/Å. A learned potential proposes how the ions follow a strain or a field, and directions in which it slides are pinned. That can leave one cell's modulus a fifth too high. The moduli are Voigt's averages, an upper bound. Neighbours are counted within 1.32 times the cation's usual distance to its three nearest anions, and their means are over the cations. The mean bond length averages each kind of bond's median. The formation energy is from the elements' crystals and molecules, whose runs had their own cutoff and k-meshes, with no correction. The electrons' responses are plain r²SCAN's. The spectrum is of independent electrons on a finer mesh, with the empty bands raised by HSE06's shift. Tauc's line is fitted where α is 30,000 to 200,000 per cm, and no gap is given where it ends well below the cells' lowest transitions. The index is at 633 nm, from ε∞ in a finite field, with that spectrum's dispersion.", "check_against_measurements": {"summary": "Against measurements on dense films and bulk glasses of oxides and oxynitrides, this method's mean error, and its root-mean-square error in a change, were: density 1% low and 5% (45 cases); Young's modulus 18% low and 21% (29 cases); index 1% high and 3% (34 cases); dielectric constant κ 3% low and 37% (76 cases); Tauc gap 13% low and 23% (31 cases, and 1 with no value). Over amorphous materials of all sorts, they were 1% high and 2% for 50 bond lengths, and 1% high and 13% for 53 coordination numbers. No formation energy or thermal conductivity was compared.", "properties": {"density": {"bar": "met", "least_change_taken_as_resolved": "12%"}, "Young's modulus": {"bar": "missed, with an error in a change of 21% (23% among films), against a bar of 11% and 64% for predicting no change", "least_change_taken_as_resolved": "26%"}, "refractive index": {"bar": "missed, with an error in a change of 4.1% among films, against a bar of 3.5% and 19% for predicting no change", "least_change_taken_as_resolved": "7%"}, "dielectric constant κ": {"bar": "missed, with an error in a change of 37% (45% among films), against a bar of 15% and 90% for predicting no change", "least_change_taken_as_resolved": "57%"}, "Tauc gap": {"bar": "missed, with an error in a change of 23%, against a bar of 9% and 39% for predicting no change", "least_change_taken_as_resolved": "26%"}, "mean bond length": {"bar": "missed, with an error in a change of 2.7% among films, against a bar of 2% and 22% for predicting no change", "least_change_taken_as_resolved": "4%"}, "mean coordination number": {"bar": "missed, with an error in a change of 13% (15% among films), against a bar of 10% and 69% for predicting no change", "least_change_taken_as_resolved": "17%"}}}, "density_g_per_cm3": {"mean": 7.305, "standard_error": 0.112, "cells": 6}, "youngs_modulus_gpa": {"mean": 77.938, "standard_error": 5.852, "cells": 6}, "refractive_index": {"mean": 2.08, "standard_error": 0.025, "cells": 4}, "static_dielectric_constant": {"mean": 18.006, "standard_error": 1.934, "cells": 4}, "tauc_gap_ev": {"mean": 4.332, "standard_error": 0.141, "cells": 4}, "mean_coordination": {"mean": 5.459, "standard_error": 0.083, "cells": 6}, "mean_bond_length_angstrom": {"mean": 2.072, "standard_error": 0.01, "cells": 6}, "formation_energy_ev_per_atom": {"mean": -2.589, "standard_error": 0.012, "cells": 6}, "reuss_lower_bound_on_youngs_modulus_gpa": 71.416, "neighbours": {"Ga": {"O": {"number": 4.455, "median_distance_angstrom": 1.873}}, "O": {"Ga": {"number": 0.609, "median_distance_angstrom": 1.873}, "Pb": {"number": 0.557, "median_distance_angstrom": 2.565}, "Ta": {"number": 1.617, "median_distance_angstrom": 1.977}}, "Pb": {"O": {"number": 6.054, "median_distance_angstrom": 2.565}}, "Ta": {"O": {"number": 5.752, "median_distance_angstrom": 1.977}}}, "spectrum": {"note": "Near and below the gap it includes the defect states that so fast a quench leaves.", "photon_energy_ev": [3.3, 3.8, 4.3, 4.8, 5.3, 5.8, 6.3, 6.8, 7.3], "epsilon_2": [0.0, 0.0, 0.056, 0.37, 1.23, 2.944, 4.534, 5.334, 5.52]}, "notes_on_the_results": {"remarks": ["HSE06's highest filled and lowest empty levels at Γ, which may be a defect's, lie 4.20, 4.12, 4.20, 4.30 eV apart in the cells. It puts the six levels on each side of the gap 0.93 eV further apart, on average, than r²SCAN does.", "Tauc's line is fitted to the cells' mean r²SCAN spectrum of independent electrons, raised by that much, where α is 30,000 to 200,000 cm⁻¹. α first reaches 10,000 cm⁻¹ at 4.45 eV and 100,000 cm⁻¹ at 5.25 eV.", "The cells' own indices are 2.077, 2.152, 2.045, 2.047, and those cells' mean density is 7.346 g/cm³."]}, "run_times": ["melt and quench on the learned potential PET-MAD-S 1.6 (with VASP's single points, to correct its pressure), 6 runs (100 to 103 atoms): 8,843 to 15,192 s each on 4 vCPUs (AMD EPYC).", "r²SCAN+rVV10 relaxation in VASP, 6 runs (100 to 103 atoms): 902 to 3,559 s each on 16 vCPUs (AMD EPYC, Intel Xeon).", "r²SCAN response to a field in VASP, 4 runs (100 to 101 atoms): 1,763 to 3,384 s each on 16 vCPUs (AMD EPYC, Intel Xeon).", "r²SCAN response to a field in VASP (again, by damped steps, as the Born charges had missed their sum rule), 3 runs (100 to 101 atoms): 2,104 to 4,771 s each on 16 vCPUs (AMD EPYC, Intel Xeon).", "r²SCAN+rVV10 force constants in VASP, 4 runs (100 to 101 atoms): 907 to 1,405 s each on 16 vCPUs (AMD EPYC, Intel Xeon).", "r²SCAN+rVV10 elastic constants in VASP, 6 runs (100 to 103 atoms): 1,629 to 2,357 s each on 16 vCPUs (AMD EPYC, Intel Xeon).", "HSE06 levels in VASP, 4 runs (100 to 101 atoms): 364 to 444 s each on 16 vCPUs (AMD EPYC, Intel Xeon).", "r²SCAN optical spectrum in VASP, 4 runs (100 to 101 atoms): 702 to 1,123 s each on 16 vCPUs (AMD EPYC, Intel Xeon)."]}